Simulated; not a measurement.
{"material": "amorphous SiO₂/largely crystalline HfO₂ with an oxide layer of 75% Ge and 25% Ce", "family": "dipole layers between amorphous silica and largely crystalline hafnia", "design": {"dopant": "Ge", "codopant": "Ce", "share": 25}, "added_cations_1e14_per_cm2": {"Ce": 1.81, "Ge": 5.44}, "method": "Learned potentials made this structure. NEP89 quenched the two films, and PET-MAD relaxed them, and then, with every mass set to 25 u, melted the middle of the stack at 5000 K, held it at 3200 K for 4.5 ps, cooled it to 1400 K in 9 ps and then to 100 K, and relaxed it. r²SCAN at 500 eV (PAW, Γ point, dipole correction) then relaxed it for up to 12 steps, towards 0.12 eV/Å. Atoms tagged 0 stayed where the potentials put them, and those tagged 2 moved as one body. The undoped stacks' and crystalline oxides' values were calculated beforehand in the DFT code, with the same PAW files. A threshold shift is the vacuum step of a blank, which is the same stack with a layer of HfO₂, less this stack's.", "check_against_measurements": "This method missed its check: for six elements, differences between mean shifts were 0.32 V off, where 0.25 was allowed and predicting no change gives 0.44. That supports a large change's direction, and not its size. The other quantities are unchecked. No measured shift was compared for Ce. No measured shift was compared for Ge.", "limits": "There is no silicon channel, gate metal or fixed charge, and the layer was put at the interface by hand. The potentials have no explicit long-range electrostatics. PET-MAD's energies favour large dipoles more than r²SCAN's do, so it probably exaggerates differences between layers. The slab's free faces can set its gap. The melt's height is fixed by an assumed volume for each oxide, which the added thickness mostly repeats.", "note": "This is one small glass. Its step scatters from glass to glass by 0.6 to 1.2 V, depending on the layer, so only the mean of many is a prediction. A state's shares are as the DFT code divides it among the atoms, and another division would give other shares.", "zero_of_the_shifts": "The blank only adds HfO₂ to HfO₂, which should shift nothing, yet its vacuum step lies 0.26 ± 0.05 V from that of the stack with no layer, for an unknown cause. So the zero of these shifts is unsure by about that much, and those from the blank were mostly more negative than the measured ones.", "threshold_shift_of_all_cells_V": {"mean": -0.281, "standard_error": 0.07, "cells": 121, "mean_from_the_stack_with_no_layer": -0.006}, "r2SCAN": {"vacuum_step_hafnia_less_silica_eV": -1.588, "slab_gap_eV": 1.418, "highest_filled_state_shares": {"O": 0.95, "Si": 0.0, "Hf": 0.05, "Ce": 0.0, "Ge": 0.0}, "lowest_empty_state_shares": {"O": 0.04, "Si": 0.0, "Hf": 0.0, "Ce": 0.96, "Ge": 0.0}, "threshold_shift_V": -0.411, "largest_force_left_eV_per_angstrom": 0.489, "dopants": {"Ce": {"effective_coordination_number": 4.61, "oxygen_bond_angstrom": 2.214, "share_of_its_oxygens_on_Si": 0.1, "share_of_its_oxygens_on_Hf": 0.5}, "Ge": {"effective_coordination_number": 3.94, "oxygen_bond_angstrom": 1.76, "share_of_its_oxygens_on_Si": 0.17, "share_of_its_oxygens_on_Hf": 0.44}}, "Si_O_Si_bridges": 46, "oxygens_on_one_Si": 4, "O_O_bonds": 0}, "HSE06_on_that_structure": {"vacuum_step_hafnia_less_silica_eV": -1.672, "slab_gap_eV": 2.902}, "structure_from_the_learned_potentials": {"cell_angstrom": [10.5, 10.5, 29.0], "elements": "O O O O Si O O Si O O O Si O O Si O O Si O O O O O O O O O O Si O Si O Si O O Si O Si O O O O Si O Si O O Si O O Si Si Si O O Si O O O O O Si Si O Si Si O Si Si Si O O O O O O O O O O O Hf Hf O Hf Hf O O O O O O O O O O O O O Hf O Hf O Hf O O O Hf O O O O Hf O O O O O Hf O Hf O Hf Hf Hf Hf Hf Hf Hf Hf O O O Hf Hf O O Hf O O O Hf O Hf O O O O Ce O O O O O O Ce Ge Ge O Ge O O O O Ge Ge O Ge", "tags": "101111010100111100110011010010011000100010010101010101110000000101001001112111112221212111222121222222121211122211112212112111112122122222221112111111111111111111111111", "positions_angstrom": [[1.541, 2.105, 9.578], [8.316, 8.392, 5.278], [5.541, 4.533, 11.717], [2.438, 0.899, 11.664], [2.844, 2.083, 10.585], [0.17, 5.456, 11.853], [6.318, 6.711, 5.1], [7.015, 4.366, 12.333], [1.421, 1.264, 5.354], [6.444, 0.419, 10.228], [6.534, 1.057, 5.779], [5.37, 5.598, 5.792], [4.558, 9.17, 10.146], [4.386, 5.006, 9.306], [9.499, 9.201, 12.691], [10.392, 2.699, 11.985], [9.181, 1.003, 5.42], [1.27, 0.757, 8.651], [8.141, 9.97, 12.188], [8.961, 1.135, 10.36], [0.269, 9.429, 5.555], [5.67, 9.144, 5.587], [9.503, 7.747, 12.018], [3.195, 7.377, 8.988], [2.613, 5.385, 7.395], [7.929, 5.671, 12.05], [7.86, 4.992, 7.956], [8.038, 2.604, 7.137], [4.204, 4.909, 10.91], [3.978, 0.631, 5.555], [2.709, 4.539, 6.011], [9.218, 6.23, 9.837], [3.538, 7.915, 10.497], [3.137, 3.019, 6.308], [5.168, 0.045, 7.852], [8.206, 8.943, 8.179], [1.214, 10.029, 9.672], [0.126, 0.5, 5.937], [1.202, 4.577, 5.418], [2.591, 0.856, 7.724], [3.166, 3.609, 11.136], [9.595, 8.329, 7.6], [6.825, 8.054, 5.861], [3.868, 6.496, 11.305], [2.78, 1.459, 6.223], [4.147, 1.42, 9.862], [8.992, 4.563, 5.616], [9.317, 6.277, 11.458], [10.44, 6.802, 5.626], [7.767, 3.098, 11.648], [10.389, 5.257, 6.099], [1.607, 10.038, 11.276], [3.793, 6.082, 8.235], [0.284, 10.018, 12.156], [9.422, 3.614, 9.671], [7.911, 10.425, 10.65], [3.939, 5.173, 5.123], [8.042, 10.459, 7.613], [7.034, 8.044, 7.49], [0.086, 0.824, 7.55], [4.993, 6.322, 7.192], [9.786, 8.22, 5.985], [7.77, 4.099, 6.606], [8.226, 9.084, 9.769], [9.235, 4.966, 8.826], [5.035, 0.106, 9.489], [6.305, 4.276, 5.948], [5.329, 0.082, 6.229], [9.147, 2.637, 10.92], [7.97, 1.132, 6.502], [10.423, 5.112, 7.734], [2.408, 8.626, 11.416], [4.626, 5.199, 18.292], [9.862, 3.572, 20.22], [5.711, 7.006, 23.846], [7.099, 7.18, 19.647], [4.616, 3.442, 20.174], [7.856, 7.319, 16.506], [4.642, 6.943, 20.239], [9.59, 8.692, 18.251], [8.474, 1.754, 22.084], [1.754, 8.751, 23.472], [4.34, 0.002, 22.373], [8.48, 1.749, 14.235], [9.587, 3.504, 22.373], [6.018, 5.242, 19.77], [5.752, 5.249, 21.89], [0.11, 6.71, 15.866], [7.13, 10.443, 20.04], [7.406, 5.123, 18.274], [8.153, 7.0, 23.898], [2.901, 0.002, 23.897], [3.224, 5.253, 22.085], [4.242, 8.681, 18.442], [0.46, 7.004, 23.844], [1.9, 3.555, 20.004], [5.711, 3.502, 23.848], [0.503, 8.75, 21.887], [2.901, 3.502, 23.9], [1.753, 5.252, 23.472], [8.152, 0.001, 23.896], [7.006, 8.751, 23.474], [6.313, 1.692, 15.708], [1.754, 1.75, 23.472], [9.848, 6.949, 20.179], [0.502, 5.253, 21.886], [1.857, 10.463, 20.168], [0.591, 8.793, 19.721], [1.84, 7.054, 19.683], [3.224, 1.753, 22.084], [8.476, 8.751, 22.083], [8.473, 5.253, 22.082], [8.583, 6.801, 18.33], [9.625, 9.137, 14.285], [1.57, 9.379, 17.939], [8.806, 3.59, 16.423], [8.152, 3.504, 23.9], [5.752, 1.744, 21.89], [3.385, 6.8, 18.427], [0.501, 1.743, 21.888], [3.368, 3.462, 18.477], [4.578, 0.032, 20.242], [7.004, 1.75, 23.474], [5.847, 8.805, 19.734], [3.195, 10.498, 18.655], [0.741, 5.24, 19.765], [0.789, 1.776, 19.813], [8.572, 3.435, 18.538], [4.338, 3.503, 22.376], [6.076, 1.74, 19.842], [2.901, 7.002, 23.898], [5.752, 8.75, 21.89], [4.75, 1.625, 18.269], [9.59, 0.003, 22.371], [7.004, 5.252, 23.474], [3.224, 8.752, 22.083], [0.461, 3.504, 23.842], [4.339, 7.004, 22.373], [5.711, 0.003, 23.846], [0.46, 0.002, 23.844], [2.192, 1.747, 18.299], [8.56, 0.109, 18.524], [9.552, 4.41, 14.13], [9.59, 7.003, 22.371], [3.939, 10.495, 16.485], [6.865, 4.09, 13.943], [7.391, 1.783, 18.258], [9.831, 10.458, 20.204], [0.323, 8.907, 16.016], [6.907, 9.658, 14.874], [2.169, 9.265, 14.901], [3.764, 3.035, 16.406], [7.147, 3.474, 20.098], [2.071, 5.041, 17.968], [8.929, 0.098, 16.48], [0.641, 4.843, 16.028], [7.728, 0.615, 15.318], [6.681, 8.552, 16.231], [2.763, 7.394, 16.618], [3.546, 8.783, 15.846], [1.588, 4.167, 14.128], [6.763, 9.389, 17.818], [9.958, 5.205, 18.173], [5.106, 7.981, 15.692], [8.246, 3.416, 14.789], [4.747, 1.627, 16.446], [9.9, 1.763, 18.393], [0.342, 4.102, 12.934]]}, "structure_after_r2SCAN": {"cell_angstrom": [10.5, 10.5, 29.0], "elements": "O O O O Si O O Si O O O Si O O Si O O Si O O O O O O O O O O Si O Si O Si O O Si O Si O O O O Si O Si O O Si O O Si Si Si O O Si O O O O O Si Si O Si Si O Si Si Si O O O O O O O O O O O Hf Hf O Hf Hf O O O O O O O O O O O O O Hf O Hf O Hf O O O Hf O O O O Hf O O O O O Hf O Hf O Hf Hf Hf Hf Hf Hf Hf Hf O O O Hf Hf O O Hf O O O Hf O Hf O O O O Ce O O O O O O Ce Ge Ge O Ge O O O O Ge Ge O Ge", "tags": "101111010100111100110011010010011000100010010101010101110000000101001001112111112221212111222121222222121211122211112212112111112122122222221112111111111111111111111111", "positions_angstrom": [[1.502, 2.095, 9.587], [8.316, 8.392, 5.278], [5.455, 4.438, 11.689], [2.343, 0.883, 11.698], [2.782, 2.056, 10.613], [-0.153, 5.365, 12.109], [6.318, 6.711, 5.1], [6.908, 4.299, 12.336], [1.421, 1.264, 5.354], [6.414, 0.448, 10.199], [6.534, 1.057, 5.779], [5.37, 5.598, 5.792], [4.564, 9.148, 10.15], [4.353, 4.992, 9.306], [9.365, 9.186, 12.684], [10.347, 2.635, 12.02], [9.181, 1.003, 5.42], [1.27, 0.757, 8.651], [8.049, 9.98, 12.153], [8.944, 1.129, 10.34], [0.269, 9.429, 5.555], [5.67, 9.144, 5.587], [9.36, 7.732, 12.014], [3.187, 7.373, 8.989], [2.613, 5.385, 7.395], [7.715, 5.686, 12.113], [7.86, 4.992, 7.956], [8.038, 2.604, 7.137], [4.135, 4.881, 10.9], [3.978, 0.631, 5.555], [2.709, 4.539, 6.011], [9.148, 6.177, 9.902], [3.526, 7.909, 10.496], [3.137, 3.019, 6.308], [5.168, 0.045, 7.852], [8.206, 8.943, 8.179], [1.178, 10.031, 9.681], [0.126, 0.5, 5.937], [1.202, 4.577, 5.418], [2.591, 0.856, 7.724], [3.093, 3.591, 11.133], [9.595, 8.329, 7.6], [6.825, 8.054, 5.861], [3.835, 6.477, 11.305], [2.78, 1.459, 6.223], [4.079, 1.368, 9.901], [8.992, 4.563, 5.616], [9.118, 6.247, 11.522], [10.44, 6.802, 5.626], [7.767, 3.11, 11.638], [10.389, 5.257, 6.099], [1.538, 10.009, 11.291], [3.793, 6.082, 8.235], [0.217, 9.927, 12.188], [9.438, 3.602, 9.661], [7.872, 10.438, 10.615], [3.939, 5.173, 5.123], [8.042, 10.459, 7.613], [7.034, 8.044, 7.49], [0.086, 0.824, 7.55], [4.993, 6.322, 7.192], [9.786, 8.22, 5.985], [7.77, 4.099, 6.606], [8.192, 9.083, 9.764], [9.235, 4.966, 8.826], [5.004, 0.094, 9.485], [6.305, 4.276, 5.948], [5.329, 0.082, 6.229], [9.134, 2.627, 10.9], [7.97, 1.132, 6.502], [10.423, 5.112, 7.734], [2.392, 8.626, 11.408], [4.055, 4.634, 18.488], [9.228, 3.036, 20.308], [5.066, 6.451, 23.962], [6.511, 6.696, 19.648], [3.964, 2.82, 20.321], [7.159, 6.815, 16.561], [4.055, 6.438, 20.36], [8.941, 8.231, 18.366], [7.828, 1.199, 22.2], [1.108, 8.196, 23.588], [3.695, -0.552, 22.489], [7.836, 1.336, 14.29], [8.942, 2.949, 22.489], [5.496, 4.762, 19.891], [5.106, 4.694, 22.006], [-0.604, 6.54, 16.304], [6.491, 9.903, 20.17], [6.865, 4.636, 18.405], [7.508, 6.445, 24.015], [2.256, -0.553, 24.013], [2.579, 4.698, 22.201], [3.627, 8.108, 18.471], [-0.185, 6.449, 23.96], [1.264, 3.006, 20.124], [5.066, 2.947, 23.964], [-0.142, 8.195, 22.004], [2.256, 2.947, 24.016], [1.108, 4.697, 23.588], [7.507, -0.554, 24.013], [6.36, 8.196, 23.59], [5.568, 1.132, 15.754], [1.108, 1.195, 23.589], [9.218, 6.393, 20.254], [-0.144, 4.698, 22.002], [1.204, 9.887, 20.285], [-0.061, 8.237, 19.85], [1.223, 6.507, 19.849], [2.579, 1.198, 22.2], [7.83, 8.196, 22.2], [7.828, 4.698, 22.198], [8.061, 6.264, 18.276], [9.312, 9.106, 14.278], [0.986, 8.745, 18.054], [7.931, 3.017, 16.541], [7.507, 2.948, 24.016], [5.106, 1.189, 22.007], [2.809, 6.236, 18.67], [-0.144, 1.188, 22.004], [2.758, 2.885, 18.655], [3.935, -0.542, 20.344], [6.359, 1.195, 23.591], [5.251, 8.277, 19.824], [2.561, 9.941, 18.793], [0.079, 4.684, 19.878], [0.133, 1.222, 19.934], [7.945, 2.892, 18.57], [3.693, 2.948, 22.493], [5.438, 1.225, 19.964], [2.256, 6.447, 24.014], [5.107, 8.195, 22.006], [4.116, 1.073, 18.374], [8.945, -0.552, 22.487], [6.359, 4.697, 23.591], [2.579, 8.197, 22.199], [-0.184, 2.949, 23.958], [3.694, 6.449, 22.49], [5.066, -0.552, 23.962], [-0.185, -0.553, 23.96], [1.563, 1.18, 18.46], [7.898, -0.415, 18.652], [9.445, 3.797, 14.469], [8.944, 6.448, 22.487], [3.191, 9.977, 16.616], [6.721, 3.924, 13.914], [6.74, 1.252, 18.39], [9.19, 9.924, 20.33], [-0.373, 8.719, 16.172], [6.409, 9.166, 14.914], [1.533, 8.564, 15.087], [3.069, 2.504, 16.561], [6.508, 2.964, 20.179], [1.532, 4.528, 18.168], [8.23, -0.336, 16.59], [0.603, 4.936, 16.121], [7.072, 0.207, 15.376], [6.058, 8.113, 16.291], [2.243, 6.621, 16.725], [2.901, 8.186, 16.079], [1.416, 4.368, 14.188], [6.09, 8.926, 17.889], [9.441, 4.66, 18.179], [4.482, 7.56, 15.723], [7.884, 3.013, 14.84], [4.045, 1.079, 16.56], [9.276, 1.197, 18.489], [0.093, 3.98, 13.107]]}, "run_times": ["melt and quench of 2 cells with the learned potential PET-MAD, 64 runs (168 atoms): 2,099 to 6,248 s each on 4 vCPUs (AMD EPYC, Intel Xeon).", "r²SCAN relaxation, 127 runs (168 atoms): 336 to 10,335 s each on 16 vCPUs (AMD EPYC, Intel Xeon).", "HSE06 single point, 4 runs (168 atoms): 605 to 1,280 s each on 16 vCPUs (AMD EPYC, Intel Xeon)."]}